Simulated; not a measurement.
{"formula": "Ce3AlC", "space_group": "Pm-3m", "property": "Bader charges", "method": {"name": "r²SCAN, with Bader's analysis of the density", "program": "our DFT code", "known_error": "In our tests on over 100 crystals, our DFT code's and VASP's mean charges of an element differed by 0.01 e in the median, and by about 0.3 e at most, in perchlorates, where our DFT code's match a calculation with all the electrons."}, "notes": ["A Bader charge is not an oxidation state: in a salt it's usually smaller, and in an alloy it also counts how the atoms share the space.", "Our own script averages the atoms' charges, and gives any maximum of the density on a bond between two like atoms of a non-metal or metalloid to those atoms.", "Electrons between the atoms, as in an electride, count as an atom's unless the density has a maximum there.", "The remaining notes are on the crystal's structure and ground state.", "r²SCAN leaves the 4f electron of trivalent Ce at the Fermi level, which can make an insulator a metal. A partly filled 4f shell has several states in r²SCAN, and a calculation can end in one that is up to 0.1 eV per atom above the lowest.", "r²SCAN can give a metal moments that are too large, or that the real one lacks, and can choose the wrong order."], "structure": {"cell": {"a": 4.986}, "sites": [["Ce", "3c", 0, 0.5, 0.5], ["Al", "1a", 0, 0, 0], ["C", "1b", 0.5, 0.5, 0.5]], "relaxed_in": "r²SCAN", "starting_structure": "a calculated one from the Materials Project"}, "values": {"mean_charges_e": {"Ce": 1.2, "Al": -1.69, "C": -1.9}, "mean_basin_volumes_Å3": {"Ce": 23.6, "Al": 38.1, "C": 15.1}}, "ground_state": {"method": "r²SCAN", "program": "our DFT code", "energy_above_hull_meV_per_atom": 0, "magnetic_order": "ferromagnetic"}, "run_times": {"this_property": ["Our DFT code, r²SCAN single point with Bader charges (5 atoms, 1,024 k-points, spin-polarised): 49 s on 4 vCPUs (AMD EPYC)."]}}